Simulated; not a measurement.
{"formula": "MgZrSb", "space_group": "P4/nmm", "property": "plasma frequency and Fermi velocity", "method": {"name": "r²SCAN", "program": "The DFT code and BoltzTraP2 26.3.1", "known_error": "In our tests on 28 metals, its plasma frequencies missed the measured ones by 13% in the median and were mostly too high, most of all in the magnets Fe and FeSn, at 1.7 and 2.6 times the measured."}, "notes": ["BoltzTraP2 interpolated the bands from 360 irreducible k-points. The sums over the Fermi surface are at 300 K, without spin–orbit coupling. The plasma frequency is Drude's, unscreened. All electrons are taken to have one mean free path λ, which isn't calculated. Correlations that make electrons heavier are left out."], "structure": {"origin_choice": 2, "cell": {"a": 4.344, "c": 7.407}, "sites": [["Mg", "2c", 0.25, 0.25, 0.3237], ["Zr", "2a", 0.75, 0.25, 0], ["Sb", "2c", 0.25, 0.25, 0.7126]], "relaxed_in": "r²SCAN", "starting_structure": "a calculated one from the Alexandria database"}, "values": {"plasma_frequency_eV": 2.97, "rms_fermi_velocity_1e5_m_per_s": 5.86, "resistivity_times_mean_free_path_1e-16_ohm_m2": 33.3, "lowest_plasma_frequency_eV": 0.8, "highest_plasma_frequency_eV": 3.6, "resistivity_times_mean_free_path_along_best_axis_1e-16_ohm_m2": 22.8, "resistivity_times_mean_free_path_along_worst_axis_1e-16_ohm_m2": 411}, "ground_state": {"method": "r²SCAN", "program": "dft", "energy_above_hull_meV_per_atom": 0, "magnetic_order": "none"}, "notes_on_the_results": {"notes": ["The plasma frequency is 3.60 eV in the ab plane and 0.80 along c, with a root mean square of 2.97. On their own k-mesh, these sums have 0.23 states per eV and atom at the Fermi level.", "The resistivity times λ is 22.8 × 10⁻¹⁶ Ω m² in the ab plane and 411 along c, with a harmonic mean of 33.3."]}, "run_times": {"this_property": ["r²SCAN single point with band energies, 2 runs (6 atoms, 384 k-points): 15 s (bands at 65 k-points) and 15 s (bands at 147 k-points) on 4 vCPUs (AMD EPYC).", "r²SCAN single point with band energies, 3 runs (6 atoms, 384 k-points): from 7 s (bands at 320 k-points) to 8 s (bands at 360 k-points) on 16 vCPUs (AMD EPYC), summing to 23 s.", "BoltzTraP2, band interpolation and Boltzmann transport, 3 runs (6 atoms, 4 bands): from 3 s (65 irreducible k-points) to 5 s (147 irreducible k-points) on 4 vCPUs (AMD EPYC), summing to 12 s.", "Together these used 8.9 vCPU-minutes."]}}